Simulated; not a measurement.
{"formula": "La2In", "space_group": "Pnma", "property": "plasma frequency and Fermi velocity", "method": {"name": "r²SCAN", "program": "The DFT code and BoltzTraP2 26.3.1", "known_error": "In our tests on 28 metals, its plasma frequencies missed the measured ones by 13% in the median and were mostly too high, most of all in the magnets Fe and FeSn, at 1.7 and 2.6 times the measured."}, "notes": ["BoltzTraP2 interpolated the bands from 4369 irreducible k-points. The sums over the Fermi surface are at 300 K, without spin–orbit coupling. The plasma frequency is Drude's, unscreened. All electrons are taken to have one mean free path λ, which isn't calculated. Correlations that make electrons heavier are left out.", "These are the figures of the magnetic order that is given, and can change much with that order."], "caution": "The crystal's structure or ground state is in some doubt; see the notes after the results.", "values": {"plasma_frequency_eV": 1.89, "rms_fermi_velocity_1e5_m_per_s": 2.15, "resistivity_times_mean_free_path_1e-16_ohm_m2": 33.3, "lowest_plasma_frequency_eV": 1.82, "highest_plasma_frequency_eV": 1.98, "resistivity_times_mean_free_path_along_best_axis_1e-16_ohm_m2": 31.2, "resistivity_times_mean_free_path_along_worst_axis_1e-16_ohm_m2": 34.9, "spin_polarisation_of_current_percent": 28}, "structure": {"cell": {"a": 7.1, "b": 5.592, "c": 10.052}, "sites": [["La", "4c", 0.0027, 0.25, 0.2135], ["La", "4c", 0.2234, 0.25, 0.5818], ["In", "4c", 0.2384, 0.25, 0.908]], "relaxed_in": "r²SCAN", "starting_structure": "a calculated one from the Alexandria database"}, "ground_state": {"method": "r²SCAN", "program": "dft", "energy_above_hull_meV_per_atom": 4, "magnetic_order": "ferromagnetic", "kind_of_order_is_decided_in_this_method": false}, "notes_on_the_results": {"notes": ["The plasma frequency is 1.98 eV along b, 1.87 along c and 1.82 along a, with a root mean square of 1.89.", "The resistivity times λ is 31.2 × 10⁻¹⁶ Ω m² along b, 34.0 along c and 34.9 along a, with a harmonic mean of 33.3.", "The mean plasma frequency is 1.51 eV for the majority spin and 1.14 eV for the minority spin, which add in squares. In these sums the two spins have 0.75 and 0.24 states per eV and atom, with root-mean-square velocities of 1.97 and 2.64 × 10⁵ m/s. With one relaxation time, the current's spin polarisation is 28%, in favour of the majority spin.", "The remaining notes are on the crystal's structure and ground state.", "The magnetic order is undecided, since the lowest states are too close to rank with confidence. DFT often gives a metal weak moments that the real one lacks, so this one's may not be real."]}, "run_times": {"this_property": ["r²SCAN single point with band energies, 18 runs (12 atoms, 224 k-points, spin-polarised): from 68 s (bands at 42 k-points) to 2.6 min (bands at 729 k-points) on 16 vCPUs (AMD EPYC), summing to 35 min.", "BoltzTraP2, band interpolation and Boltzmann transport, 5 runs (12 atoms): from 3 s (19 bands, 42 irreducible k-points) to 20 s (25 bands, 1,596 irreducible k-points) on 4 vCPUs (AMD EPYC), summing to 40 s.", "BoltzTraP2, band interpolation and Boltzmann transport (12 atoms, 25 bands, 4,369 irreducible k-points): 73 s on 32 vCPUs (Intel Xeon).", "Together these used 10 vCPU-hours."]}}